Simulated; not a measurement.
{"formula": "ZnGeN2", "space_group": "I-42d", "property": "shifts of the vibrations at Γ with pressure", "method": {"name": "harmonic modes at Γ, from force constants by perturbation theory in r²SCAN, in cells with 2% less and more volume, with the shape and atoms relaxed", "program": "The DFT code, with our own scripts for the modes and their slopes", "known_error": "In our tests on 14 insulators without moments, half of 62 measured slopes, all under 10 cm⁻¹ per GPa, were met within 0.4, and nine in ten within 1.1."}, "notes": ["A Grüneisen parameter is −d ln ν/d ln V, and a slope is that times the frequency over the bulk modulus, both at zero pressure and 0 K.", "Polar modes are taken at their transverse frequencies.", "In our tests, two codes' Grüneisen parameters differed by up to 0.15 for lines above 170 cm⁻¹, and mostly by up to 0.4 for those from 90 to 150, and none under 90 was compared.", "The remaining notes are on the crystal's structure and ground state.", "The gap in r²SCAN is typically 20 to 30% too narrow, by our tests."], "values": {"highest_mode_slope_cm-1_per_GPa": 5.0, "highest_mode_gruneisen_parameter": 1.22, "least_gruneisen_parameter_of_modes_from_50_cm-1": 0.42, "modes": [{"frequency_cm-1": 171, "symmetry": "E", "allowed_in": "Raman and infrared", "gruneisen_parameter": 0.42, "slope_cm-1_per_GPa": 0.4, "kinetic_energy_and_motion": "Zn 86%"}, {"frequency_cm-1": 176, "symmetry": "B1", "allowed_in": "Raman", "gruneisen_parameter": 1.0, "slope_cm-1_per_GPa": 0.9, "kinetic_energy_and_motion": "Zn 88%"}, {"frequency_cm-1": 186, "symmetry": "B2", "allowed_in": "Raman and infrared", "gruneisen_parameter": 1.02, "slope_cm-1_per_GPa": 1.0, "kinetic_energy_and_motion": "Zn 56%, Ge 39%"}, {"frequency_cm-1": 230, "symmetry": "E", "allowed_in": "Raman and infrared", "gruneisen_parameter": 1.05, "slope_cm-1_per_GPa": 1.3, "kinetic_energy_and_motion": "Ge 49%, Zn 46%"}, {"frequency_cm-1": 297, "symmetry": "E", "allowed_in": "Raman and infrared", "gruneisen_parameter": 0.96, "slope_cm-1_per_GPa": 1.5, "kinetic_energy_and_motion": "Ge 74%, Zn 21%"}, {"frequency_cm-1": 359, "symmetry": "B1", "allowed_in": "Raman", "gruneisen_parameter": 0.8, "slope_cm-1_per_GPa": 1.5, "kinetic_energy_and_motion": "Ge 86%"}, {"frequency_cm-1": 481, "symmetry": "E", "allowed_in": "Raman and infrared", "gruneisen_parameter": 1.6, "slope_cm-1_per_GPa": 4.1, "kinetic_energy_and_motion": "N 92%"}, {"frequency_cm-1": 485, "symmetry": "B2", "allowed_in": "Raman and infrared", "gruneisen_parameter": 1.36, "slope_cm-1_per_GPa": 3.5, "kinetic_energy_and_motion": "N 87%"}, {"frequency_cm-1": 567, "symmetry": "A2", "allowed_in": "neither Raman nor infrared", "gruneisen_parameter": 1.28, "slope_cm-1_per_GPa": 3.9, "kinetic_energy_and_motion": "N 100%"}, {"frequency_cm-1": 584, "symmetry": "E", "allowed_in": "Raman and infrared", "gruneisen_parameter": 1.44, "slope_cm-1_per_GPa": 4.5, "kinetic_energy_and_motion": "N 83%, Ge 16%; stretches Ge–N"}, {"frequency_cm-1": 620, "symmetry": "A1", "allowed_in": "Raman", "gruneisen_parameter": 1.39, "slope_cm-1_per_GPa": 4.6, "kinetic_energy_and_motion": "N 100%"}, {"frequency_cm-1": 666, "symmetry": "B1", "allowed_in": "Raman", "gruneisen_parameter": 1.32, "slope_cm-1_per_GPa": 4.7, "kinetic_energy_and_motion": "N 96%; stretches Ge–N"}, {"frequency_cm-1": 726, "symmetry": "E", "allowed_in": "Raman and infrared", "gruneisen_parameter": 1.32, "slope_cm-1_per_GPa": 5.1, "kinetic_energy_and_motion": "N 93%; stretches Ge–N"}, {"frequency_cm-1": 741, "symmetry": "B2", "allowed_in": "Raman and infrared", "gruneisen_parameter": 1.26, "slope_cm-1_per_GPa": 5.0, "kinetic_energy_and_motion": "N 92%; stretches Ge–N"}, {"frequency_cm-1": 766, "symmetry": "A2", "allowed_in": "neither Raman nor infrared", "gruneisen_parameter": 1.22, "slope_cm-1_per_GPa": 5.0, "kinetic_energy_and_motion": "N 100%; stretches Ge–N"}], "bulk_modulus_GPa": 188, "percent_change_of_axes_for_1_percent_of_volume": {"a": 0.34, "c": 0.31}}, "structure": {"cell": {"a": 4.552, "c": 8.742}, "sites": [["Zn", "4a", 0, 0, 0], ["Ge", "4b", 0, 0, 0.5], ["N", "8d", 0.2823, 0.25, 0.125]], "relaxed_in": "r²SCAN", "starting_structure": "a calculated one from the Alexandria database"}, "ground_state": {"method": "r²SCAN", "program": "dft", "energy_above_hull_meV_per_atom": 6, "magnetic_order": "none"}, "notes_on_the_results": {"notes": ["A separate calculation of its harmonic spectrum, by frozen waves, found no imaginary mode at its own wavevectors.", "The remaining notes are on the crystal's structure and ground state.", "The crystal lies 6 meV per atom above another structure of this formula, a measured one (COD 1528213) in space group Pna2_1."]}, "run_times": {"this_property": ["r²SCAN relaxation in a fixed cell, 5 runs (8 atoms, 432 k-points): from 9 s (1 step) to 17 s (3 steps) on 4 vCPUs (AMD EPYC), summing to 68 s.", "r²SCAN DFPT Γ-point phonons with their ground state, 3 runs (8 atoms, 147 k-points): 11 to 13 s each on 16 vCPUs (AMD EPYC), summing to 35 s.", "Together these used 14 vCPU-minutes."]}}